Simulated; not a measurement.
{"formula": "Rb5LiSb2", "space_group": "P6_3/mmc", "property": "electric field gradients and quadrupole couplings", "method": {"name": "r²SCAN+rVV10", "program": "dft", "known_error": "In our tests on 74 crystals, 83 quadrupole couplings of various elements lay typically 10% from the measured ones, and within 25% four times in five, though small ones can be far off."}, "notes": ["The gradients are for atoms at rest. Vzz is the tensor's principal value of largest size. A coupling is the size of eQVzz/h, for the isotope's tabulated quadrupole moment Q (Stone, IAEA, INDC(NDS)-0833, 2021). A site's number counts its element's sites in the structure's order.", "Spin–orbit coupling is left out, which can move the gradients at and beside Sb. In our tests it moved some heavy elements' by next to nothing, and Bi's in Bi₂Se₃ by over half.", "The remaining notes are on the crystal's structure and ground state.", "Without spin–orbit coupling, a narrow gap in r²SCAN+rVV10 of a compound of Sb, Te, Hg or Tl can be too wide as well as too narrow."], "structure": {"cell": {"a": 6.289, "c": 20.886}, "sites": [["Rb", "2c", "1/3", "2/3", 0.25], ["Rb", "4e", 0, 0, 0.1357], ["Rb", "4f", "1/3", "2/3", 0.052], ["Li", "2d", "1/3", "2/3", 0.75], ["Sb", "4f", "1/3", "2/3", 0.6248]], "relaxed_in": "r²SCAN+rVV10", "starting_structure": "a calculated one from the Alexandria database"}, "values": {"sites": {"Rb1": {"Vzz_1e21_V_per_m2": 0.27, "asymmetry": 0.0, "isotope": "87Rb", "quadrupole_coupling_size_MHz": 0.874, "highest_NQR_line_MHz": 0.437}, "Rb2": {"Vzz_1e21_V_per_m2": 9.02, "asymmetry": 0.0, "isotope": "87Rb", "quadrupole_coupling_size_MHz": 29.1, "highest_NQR_line_MHz": 14.6}, "Rb3": {"Vzz_1e21_V_per_m2": -1.84, "asymmetry": 0.0, "isotope": "87Rb", "quadrupole_coupling_size_MHz": 5.95, "highest_NQR_line_MHz": 2.98}, "Li": {"Vzz_1e21_V_per_m2": -0.36, "asymmetry": 0.0, "isotope": "7Li", "quadrupole_coupling_size_MHz": 0.352, "highest_NQR_line_MHz": 0.176}, "Sb": {"Vzz_1e21_V_per_m2": -1.4, "asymmetry": 0.0, "Vzz_axis": "along c (towards a neighbouring Li)", "isotope": "121Sb", "quadrupole_coupling_size_MHz": 18.4, "highest_NQR_line_MHz": 5.53}}}, "ground_state": {"method": "r²SCAN+rVV10", "program": "dft", "energy_above_hull_meV_per_atom": 18, "magnetic_order": "none"}, "notes_on_the_results": {"notes": ["By Löwdin's projections, Sb's p orbital along the axis of Vzz holds 1.57 electrons, and the two across it 1.60 each on average. These counts move charge from anions to cations, so they compare only between sites with like neighbours, and to about 0.03 electron. In our tests an imbalance of under 0.2 electron followed the gradient poorly."]}, "run_times": {"this_property": ["r²SCAN+rVV10 single point with electric field gradients (16 atoms, 72 k-points): 54 s on 4 vCPUs (Intel Xeon).", "r²SCAN+rVV10 single point (16 atoms, 72 k-points): 56 s on 4 vCPUs (Intel Xeon).", "Together these used 7.3 vCPU-minutes."]}}